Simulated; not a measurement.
{"formula": "LiVN2", "space_group": "Pna2_1", "property": "spin–orbit splittings at the band edges", "method": {"name": "r²SCAN with spin–orbit coupling", "program": "dft", "known_error": "In our tests on 11 semiconductors with no atom heavier than tellurium, r²SCAN's split-off energies were typically 5% under the measured ones (in Carrier and Wei, arXiv:cond-mat/0403409), while its gaps are usually too narrow, and its spin splittings have had only one test against measurement (Sakano et al., arXiv:1205.3005)."}, "notes": ["The bands, and so the gap, were made self-consistent with spin–orbit coupling, with no atom moved.", "Coordinates of k are in the reciprocal axes of the conventional cell.", "The remaining notes are on the crystal's structure and ground state.", "The gap in r²SCAN is typically 20 to 30% too narrow, by our tests."], "structure": {"cell": {"a": 5.417, "b": 6.589, "c": 5.018}, "sites": [["Li", "4a", 0.0819, 0.123, 0], ["V", "4a", 0.0744, 0.6254, 0.0134], ["N", "4a", 0.0543, 0.5997, 0.3677], ["N", "4a", 0.1047, 0.154, 0.4246]], "relaxed_in": "r²SCAN", "starting_structure": "a calculated one from the Materials Project"}, "values": {"r²SCAN_gap_without_the_coupling_eV": 1.58, "r²SCAN_gap_with_the_coupling_eV": 1.58, "valence_top_at": "zone-boundary point k = (0, 0.5, 0.5)", "conduction_bottom_at": "near k = (0.4, 0, 0)", "valence_spin_splitting_meV": 0, "conduction_spin_splitting_meV": 3}, "ground_state": {"method": "r²SCAN", "program": "dft", "energy_above_hull_meV_per_atom": 0, "magnetic_order": "none"}, "notes_on_the_results": {"notes": ["Without the coupling, neither edge is a threefold level that lies clear of the other bands, so no split-off energy is given.", "Spins at the valence edge: the band's two branches lie within 1 meV of each other. At the zone-boundary point k = (0, 0.5, 0.5) the level is fourfold, or nearly, so no one linear coefficient describes it.", "Spins at the conduction edge: the band's two branches lie 2.6 meV apart. The edge lies 0.121 Å⁻¹ from the zone-boundary point k = (0.5, 0, 0), where time reversal makes them meet, and 24 meV lower than the band there. That is more than the splitting, so the edge has been moved by something else, and no linear coefficient describes it."]}, "run_times": {"this_property": ["r²SCAN+SOC single point with band energies (16 atoms, 54 k-points, with a search for the band edges over many further k-points): 24 s on 16 vCPUs (AMD EPYC)."]}}